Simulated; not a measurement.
{"formula": "RbK2Au3As2", "space_group": "R-3m", "property": "orbital make-up of the electronic states", "method": {"name": "r²SCAN+rVV10, with Löwdin's projections of the states", "program": "our DFT code", "known_error": "In our tests on 61 crystals, our DFT code and VASP agreed within 0.05 eV on a centre and 1 point on a share nine times in ten, but another choice of orbitals often changes a share by 10 to 60% of itself, and typically moves a centre by 0.1 eV, or by 0.3 for an early metal's d and 0.7 for a metal's p."}, "notes": ["Our DFT code projects the states on free atoms' orbitals, made orthogonal by Löwdin's method, and our own script averages over energy, so counts and shares are approximate.", "A shell's centre is the mean energy of the middle 80% of its filled states, over all its element's atoms, and its marks are the means around their 10% and 90% points. Its count includes its share of the bonds, so a formally empty shell has one too.", "The shares of the highest filled and the lowest empty state are means over any states that are degenerate with them. Those within 0.3 eV can differ, since a flatter band nearby can outweigh that state.", "These states are calculated without spin–orbit coupling, which would split Au 5d and Rb 4p.", "The remaining notes are on the crystal's structure and ground state.", "The gap in r²SCAN+rVV10 is typically 20 to 30% too narrow, by our tests.", "With spin–orbit coupling a gap in r²SCAN+rVV10 is usually too narrow, so it needn't be nearer the real one than the gap without."], "caution": "Some of these results are doubtful; see the notes after them.", "values": {"filled_shells": {"Rb 4p": {"electrons_per_atom": 6.0, "centre_eV": -11.99, "lower_mark_eV": -12.0, "upper_mark_eV": -11.9}, "K 3p": {"electrons_per_atom": 6.0, "centre_eV": -14.5, "lower_mark_eV": -14.7, "upper_mark_eV": -14.4}, "Au 5d": {"electrons_per_atom": 9.7, "centre_eV": -3.8, "lower_mark_eV": -5.1, "upper_mark_eV": -2.4}, "As 4s": {"electrons_per_atom": 1.7, "centre_eV": -10.27, "lower_mark_eV": -11.4, "upper_mark_eV": -4.7}, "As 4p": {"electrons_per_atom": 4.2, "centre_eV": -2.09, "lower_mark_eV": -5.2, "upper_mark_eV": -0.4}}, "shares_within_0.3_eV_of_the_valence_band_top_percent": {"As 4p": 52, "Au 5d": 30, "the rest": 18}, "shares_within_0.3_eV_of_the_conduction_band_bottom_percent": {"As 4p": 10, "As 4s": 3, "Au 5d": 2, "the rest": 85}, "shares_of_the_highest_filled_state_percent": {"Au 5d": 42, "As 4p": 32, "the rest": 27}, "shares_of_the_lowest_empty_state_percent": {"As 4p": 14, "As 4s": 4, "the rest": 82}}, "structure": {"cell": {"a": 6.089, "c": 20.375}, "sites": [["Rb", "3a", 0, 0, 0], ["K", "6c", 0, 0, 0.4154], ["Au", "9d", 0.5, 0, 0.5], ["As", "6c", 0, 0, 0.2547]], "relaxed_in": "r²SCAN+rVV10", "starting_structure": "a calculated one, made by putting other elements into a structure from the Materials Project or the Crystallography Open Database and relaxing it with the learned potential PET-OMat"}, "ground_state": {"method": "r²SCAN+rVV10", "program": "our DFT code", "energy_above_hull_meV_per_atom": 0, "magnetic_order": "none"}, "notes_on_the_results": {"notes": ["Energies are from the valence-band top, and states are counted down to −12 eV, or −17 for Rb 4p, K 3p, As 4s and As 4p. A shell may have gaps between its marks, so its centre is a mean and needn't be a level. Weight in a distant band can pull a mark far out, and the centre too.", "The highest energy at which Rb 4p holds most of the states is −11.91 eV, and the next band begins 0.30 eV above that. The highest energy at which K 3p holds most of the states is −14.36 eV, and the next band begins 2.30 eV above that.", "The rest of the states lies in shells that aren't named, such as most elements' outer s, or in no orbital, as between the atoms. At the conduction-band bottom it is so large that the named shells are a poor description. Most metals' empty p shells aren't projected on, so their neighbours' counts and shares take in part of that weight."]}, "run_times": {"this_property": ["Our DFT code, r²SCAN+rVV10 single point with density of states (8 atoms, 5×5×5 k-mesh, 11×11×11 k-mesh for the density of states): 24 s on 16 vCPUs (Intel Xeon)."]}}